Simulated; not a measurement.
{"formula": "Rb2GeSi3O9", "space_group": "P6_3/m", "property": "Raman spectrum", "method": {"name": "harmonic modes at Γ, from force constants, Born charges and Raman tensors by perturbation theory in r²SCAN, with Placzek's formula for a powder's areas at 532 nm and 300 K, off resonance", "program": "The DFT code, with our own scripts for the modes, their symmetries and their areas", "known_error": "In our tests on 40 insulators, half of 110 measured Raman lines were met within 1.4%, and nine in ten within 7%; the line of largest area was the one that is measured strongest in 8 of 10 crystals (whose spectra we took from memory), and no efficiency was set against a measured one."}, "notes": ["Strongest means of largest area. Widths aren't calculated, and a narrow line may stand taller.", "Only a few kinds of bond are examined in naming a mode's motion, so it may also stretch others.", "The remaining notes are on the crystal's structure and ground state.", "The gap in r²SCAN is typically 20 to 30% too narrow, by our tests."], "caution": "Some of these results are doubtful; see the notes after them.", "values": {"lines_allowed_by_symmetry": 22, "strongest_line_cm-1": 501, "strongest_line_percent_of_area": 37, "strongest_line_efficiency_1e-9_per_cm_per_sr": 33, "total_efficiency_1e-9_per_cm_per_sr": 91, "lines": [{"frequency_cm-1": 87, "symmetry": "E1g", "area_percent_of_strongest": "<1", "kinetic_energy_and_motion": "Rb 68%, O 27%"}, {"frequency_cm-1": 92, "symmetry": "E2g", "area_percent_of_strongest": 4, "kinetic_energy_and_motion": "Rb 94%"}, {"frequency_cm-1": 99, "symmetry": "Ag", "area_percent_of_strongest": 2, "kinetic_energy_and_motion": "Rb 98%"}, {"frequency_cm-1": 108, "symmetry": "E1g", "area_percent_of_strongest": 4, "kinetic_energy_and_motion": "O 59%, Rb 32%; turns Si₃O₉ groups"}, {"frequency_cm-1": 169, "symmetry": "E2g", "area_percent_of_strongest": 3, "kinetic_energy_and_motion": "O 58%, Si 36%; shifts Si₃O₉ groups"}, {"frequency_cm-1": 181, "symmetry": "Ag", "area_percent_of_strongest": 72, "kinetic_energy_and_motion": "O 74%, Si 25%; turns Si₃O₉ groups"}, {"frequency_cm-1": 241, "symmetry": "E1g", "area_percent_of_strongest": 2, "kinetic_energy_and_motion": "O 99%; bends Si₃O₉ groups"}, {"frequency_cm-1": 294, "symmetry": "E2g", "area_percent_of_strongest": 1, "kinetic_energy_and_motion": "O 88%; bends Si₃O₉ groups"}, {"frequency_cm-1": 362, "symmetry": "Ag", "area_percent_of_strongest": 3, "kinetic_energy_and_motion": "O 54%, Si 46%; bends Si₃O₉ groups"}, {"frequency_cm-1": 402, "symmetry": "E1g", "area_percent_of_strongest": 6, "kinetic_energy_and_motion": "O 89%; bends Si₃O₉ groups"}, {"frequency_cm-1": 402, "symmetry": "E2g", "area_percent_of_strongest": "<1", "kinetic_energy_and_motion": "O 57%, Si 43%; bends Si₃O₉ groups"}, {"frequency_cm-1": 430, "symmetry": "E2g", "area_percent_of_strongest": 3, "kinetic_energy_and_motion": "O 97%; bends Si₃O₉ groups"}, {"frequency_cm-1": 501, "symmetry": "Ag", "area_percent_of_strongest": 100, "kinetic_energy_and_motion": "O 85%, Si 15%; bends Si₃O₉ groups"}, {"frequency_cm-1": 511, "symmetry": "E1g", "area_percent_of_strongest": "<1", "kinetic_energy_and_motion": "O 68%, Si 32%; bends Si₃O₉ groups"}, {"frequency_cm-1": 561, "symmetry": "Ag", "area_percent_of_strongest": 27, "kinetic_energy_and_motion": "O 93%; bends Si₃O₉ groups"}, {"frequency_cm-1": 627, "symmetry": "Ag", "area_percent_of_strongest": 15, "kinetic_energy_and_motion": "Si 65%, O 35%; stretches Si–O symmetrically"}, {"frequency_cm-1": 718, "symmetry": "E2g", "area_percent_of_strongest": 1, "kinetic_energy_and_motion": "Si 62%, O 38%; stretches Si–O"}, {"frequency_cm-1": 923, "symmetry": "E2g", "area_percent_of_strongest": 2, "kinetic_energy_and_motion": "O 70%, Si 30%; stretches Si–O"}, {"frequency_cm-1": 930, "symmetry": "Ag", "area_percent_of_strongest": 2, "kinetic_energy_and_motion": "O 81%, Si 19%; stretches Si–O antisymmetrically"}, {"frequency_cm-1": 993, "symmetry": "E1g", "area_percent_of_strongest": 13, "kinetic_energy_and_motion": "O 58%, Si 42%; stretches Si–O antisymmetrically"}, {"frequency_cm-1": 1008, "symmetry": "E2g", "area_percent_of_strongest": 1, "kinetic_energy_and_motion": "O 89%; stretches Si–O"}, {"frequency_cm-1": 1081, "symmetry": "Ag", "area_percent_of_strongest": 11, "kinetic_energy_and_motion": "O 77%, Si 23%; stretches Si–O symmetrically"}], "optical_modes_by_where_symmetry_allows_them": {"Raman": "8Ag + 6E1g + 8E2g", "infrared": "6Au + 8E1u", "neither Raman nor infrared": "6Bg + 9Bu + 7E2u"}, "mean_electronic_permittivity": 2.73}, "structure": {"cell": {"a": 6.828, "c": 9.753}, "sites": [["Rb", "4f", "1/3", "2/3", 0.0595], ["Ge", "2b", 0, 0, 0], ["Si", "6h", 0.3728, 0.1392, 0.25], ["O", "6h", 0.4988, 0.4175, 0.25], ["O", "12i", 0.034, 0.7919, 0.6092]], "relaxed_in": "r²SCAN", "starting_structure": "a calculated one from the Materials Cloud three-dimensional crystals database, as copied in the data set Massive Atomic Diversity"}, "ground_state": {"method": "r²SCAN", "program": "dft", "energy_above_hull_meV_per_atom": 0, "magnetic_order": "none"}, "notes_on_the_results": {"notes": ["The line at 181 cm⁻¹ is 72% as strong as the strongest, so the calculation's error could make them change places.", "In the vibration at 501 cm⁻¹, with the largest move of an atom taken as 0.1 Å, the first-order changes of length include −0.02 to +0.02 Å for Si–O (1.60 to 1.67 Å long), +0.05 Å for Ge–O (1.88 Å long) and −0.08 to +0.01 Å for Rb–O (2.91 to 3.38 Å long, and changing most at 2.91).", "For the three strongest lines, the sites with at least 15% of the kinetic energy are: O2 (82%) and Si (15%) in the Ag line at 501 cm⁻¹; O2 (64%) and Si (25%) in the Ag line at 181 cm⁻¹; O1 (86%) in the Ag line at 561 cm⁻¹. An element's sites are numbered in the structure's order.", "A separate calculation of its harmonic spectrum, by frozen waves, found no imaginary mode at its own wavevectors."]}, "run_times": {"this_property": ["r²SCAN DFPT Γ-point phonons, permittivity and Born charges with their ground state (30 atoms, 48 k-points, further k-points of its own for the field's response): 59 s on 16 vCPUs (AMD EPYC).", "r²SCAN DFPT Raman tensors and χ⁽²⁾ with their ground state (30 atoms, 18 k-points, further k-points of its own for the field's response): 44 s on 16 vCPUs (Intel Xeon).", "Together these used 27 vCPU-minutes."]}}